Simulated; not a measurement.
{"formula": "Am5Ta2O12", "space_group": "C2/m", "property": "band gap", "method": {"name": "HSE06, without phonons or spin–orbit coupling", "program": "dft"}, "notes": ["HSE06 exaggerates a metal's splitting of the spins, and can make a half-metal of one that really has no such gap, or no moments.", "The calculation keeps the crystal's symmetry, so it could miss a gap that needs orbitals or charges to order, or atoms to pair.", "The remaining notes are on the crystal's structure and ground state.", "Nearly all the compounds of Am from which the hull is built are copies of like elements' compounds, so a missing competing phase is likelier than usual.", "A partly filled 5f shell has several states in r²SCAN, and a calculation can end in one that is up to 0.1 eV per atom above the lowest, with another gap and another ranking of the magnetic orders. In our tests against measurement, r²SCAN bound trivalent americium too weakly, by about 0.8 eV for each Am atom, and tetravalent by 0.4. So it can make americium divalent where it really isn't.", "The ground state's moments on americium are the spins alone, without the orbital moments that spin–orbit coupling brings. In trivalent americium, the usual kind, the orbital moment cancels the spin, so americium may really have no moment.", "r²SCAN puts the filled 5f levels of americium too high and the empty ones too low, which can close a gap, and then makes its magnetic order unreliable.", "Without a U, r²SCAN can turn an insulating oxide or halide with moments into a metal.", "r²SCAN can give a metal moments that are too large, or that the real one lacks, and can choose the wrong order."], "caution": "Some of these results are doubtful; see the notes after them.", "structure": {"cell": {"a": 12.859, "b": 6.065, "c": 7.574, "beta": 107.38}, "sites": [["Am", "2a", 0, 0, 0], ["Am", "4i", 0.3002, 0, 0.1365], ["Am", "4i", 0.3063, 0, 0.6703], ["Ta", "4h", 0, 0.245, 0.5], ["O", "4i", 0.0006, 0, 0.6748], ["O", "4i", 0.5001, 0, 0.6767], ["O", "8j", 0.1529, 0.2478, 0.0746], ["O", "8j", 0.1588, 0.2653, 0.5796]], "relaxed_in": "r²SCAN", "starting_structure": "a guess, made by putting other elements into another crystal's structure, with its cell estimated from like compounds, by learned potentials and a fit to DFT's volumes"}, "values": {"band_gap_eV": 0.0, "gap_of_one_spin_eV": 4.65}, "ground_state": {"method": "r²SCAN", "program": "dft", "energy_above_hull_meV_per_atom": 44, "band_gap_eV": 0.0, "band_gap_with_spin_orbit_eV": 0.0, "magnetic_order": "ferromagnetic"}, "notes_on_the_results": {"notes": ["It is a half-metal in HSE06: the minority spin has a gap of 4.65 eV, with the Fermi level about 4.4 eV above the gap's lower edge.", "In r²SCAN it is a half-metal too.", "The remaining notes are on the crystal's structure and ground state.", "Spin–orbit coupling takes the ground state's density of states at the Fermi level from 0.38 to 0.55 per eV per atom. So large a change may come from a sharp peak, and is then unreliable."], "on_the_method": {"known_error": "In our tests HSE06 and r²SCAN disagreed on which magnets are half-metals, as on Co₂MnSi and Co₂FeSi, and we have no test of one spin's gap against measurement."}}, "run_times": {"this_property": ["HSE06 single point with band energies, 2 runs (19 atoms, 60 k-points, bands at 12 k-points, spin-polarised): 38 min to 3.1 h each on 16 vCPUs (Intel Xeon).", "PBEsol+U single point, 4 runs (19 atoms, 12 k-points, spin-polarised): 32 s to 2.4 min each on 4 vCPUs (Intel Xeon), summing to 4.8 min.", "PBEsol+U search for the lowest filling of the orbitals (19 atoms, 12 k-points, spin-polarised, light settings): 17 min on 4 vCPUs (Intel Xeon).", "Together these used 61 vCPU-hours."]}}